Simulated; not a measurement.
{"formula": "MnPdRuO6", "space_group": "C2/c", "property": "effective masses", "method": {"name": "r²SCAN+U without spin–orbit coupling or phonons, as the bare bands' conductivity masses, averaged over each edge's carriers at 300 K", "program": "The DFT code and BoltzTraP2 26.3.1", "known_error": "We have no test on magnets, whose masses depend strongly on the functional and the U."}, "notes": ["A carrier's mass is the harmonic mean over directions.", "The distance to the next band is the least at one k-point, among the states within 0.1 eV of the edge.", "A density-of-states mass is that of one band with both spins which would hold as many carriers.", "The moments are held in their order, which a real crystal may have lost at 300 K. Another order, even of nearly the same energy, can halve or double a heavy mass.", "These masses can depend strongly on the U, and with the same U two codes differed by a quarter in one of our tests. Real carriers in such a crystal may hop as small polarons, which are left out.", "Coordinates of k are in the reciprocal axes of the conventional cell.", "The remaining notes are on the crystal's structure and ground state.", "r²SCAN+U can choose the wrong magnetic order, or give one to a crystal that really has none.", "With a U, an order of the d orbitals can distort a crystal far more than it really does."], "caution": "Some of these results are doubtful; see the notes after them.", "structure": {"cell": {"a": 5.107, "b": 8.531, "c": 8.714, "beta": 93.69}, "sites": [["Mn", "4a", 0, 0, 0], ["Pd", "4e", 0, 0.331, 0.25], ["Ru", "4e", 0, 0.6646, 0.25], ["O", "8f", 0.1416, 0.4971, 0.6292], ["O", "8f", 0.1565, 0.1705, 0.6262], ["O", "8f", 0.1676, 0.1659, 0.124]], "relaxed_in": "r²SCAN+U (U = 1.7 eV on Mn)", "starting_structure": "a calculated one from the Alexandria database"}, "values": {"electron_mass_mₑ": 1.8, "electron_masses_by_direction_mₑ": {"along b": 1.4, "at 14° from the normal to the ab plane": 2.1, "at 14° from a": 2.3}, "electron_density_of_states_mass_mₑ": 3.0, "effective_density_of_conduction_states_at_300_K_per_cm3": 1.3e+20, "conduction_bottom_at": "near k = (0.52, 0, 0.14)", "distance_to_the_next_conduction_band_of_its_spin_eV": 0.0, "distance_to_the_conduction_bottom_of_the_other_spin_eV": 0.87, "hole_mass_mₑ": 2.1, "hole_masses_by_direction_mₑ": {"at 5° from [10−1]": 1.6, "along b": 1.9, "at 24° from the normal to the bc plane": 3.3}, "hole_density_of_states_mass_mₑ": 2.1, "effective_density_of_valence_states_at_300_K_per_cm3": 7.5e+19, "valence_top_at": "near k = (0.29, 0.99, 0.01)", "distance_to_the_next_valence_band_of_its_spin_eV": 0.01, "distance_to_the_valence_top_of_the_other_spin_eV": 0.08}, "ground_state": {"method": "r²SCAN+U", "program": "dft", "energy_above_hull_meV_per_atom": 98, "magnetic_order": "ferrimagnetic", "kind_of_order_is_decided_in_this_method": false}, "notes_on_the_results": {"notes": ["HSE06 puts the conduction bottom at zone-boundary point k = (0.5, 0.5, −0.5), so the electrons' masses may differ from these.", "The gap of these bands, 0.41 eV, is well under HSE06's, 1.53, but HSE06 can overstate the gaps of such compounds, so either may be the nearer.", "The real crystal may be a metal, without these band edges.", "The remaining notes are on the crystal's structure and ground state.", "The crystal's relaxation began in space group P-31c with 18 atoms in the primitive cell, and didn't keep that symmetry.", "The magnetic order is undecided, since the states that were compared may fill their orbitals differently.", "The crystal has moments on Ru, which has no U, and in our tests on such compounds the gap in r²SCAN+U was typically a third of HSE06's.", "The ground state leaves out spin–orbit coupling, which is strong on Ru, and can change or remove the moments, and with them the order and any gap."]}, "run_times": {"this_property": ["r²SCAN+U single point with band energies, 6 runs (18 atoms, 216 k-points, spin-polarised): from 16 s (bands at 2 k-points) to 52 s (bands at 320 k-points) on 16 vCPUs (AMD EPYC), summing to 3.4 min.", "BoltzTraP2, band interpolation and Boltzmann transport (18 atoms, 12 bands, 601 irreducible k-points): 9 s on 4 vCPUs (AMD EPYC).", "Together these used 54 vCPU-minutes."]}}